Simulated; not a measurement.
{"formula": "Au2S", "space_group": "Pn-3m", "property": "elastic stiffness", "method": {"name": "r²SCAN, from the stresses under strains of about 1% with the atoms relaxed, at 0 K", "program": "dft", "known_error": "In our tests of r²SCAN on semiconductors and insulators without moments, the bulk modulus was typically 6% from the measured one (167 crystals), and the shear modulus 4%, mostly too high (57)."}, "notes": ["The constants are the independent ones, in Voigt's notation.", "The first three moduli are a polycrystal's, as Hill's means of Reuss's and Voigt's bounds, and they give the sound speeds and the Debye temperature. The hydrostatic bulk modulus is a single crystal's, in the limit of zero pressure. The minimum conductivity is Cahill's estimate of what vibrations alone would carry in the same solid fully disordered, at high temperature, and isn't the crystal's.", "An elastically stable crystal can still have unstable vibrations.", "The values leave out spin–orbit coupling.", "The remaining notes are on the crystal's structure and ground state.", "The gap in r²SCAN is typically 20 to 30% too narrow, by our tests.", "With spin–orbit coupling a gap in r²SCAN is usually too narrow, so it needn't be nearer the real one than the gap without."], "caution": "The crystal's structure or ground state is in some doubt; see the notes after the results.", "values": {"bulk_modulus_GPa": 78.1, "shear_modulus_GPa": 4.7, "young_modulus_GPa": 13.9, "poisson_ratio": 0.47, "elastically_stable": true, "elastic_constants_GPa": {"C11": 82.6, "C12": 75.9, "C44": 5.9}, "density_g_per_cm3": 9.62, "hydrostatic_bulk_modulus_GPa": 78.1, "bulk_modulus_bounds_GPa": [78.1, 78.1], "shear_modulus_bounds_GPa": [4.5, 4.9], "universal_anisotropy_index": 0.37, "bulk_over_shear_modulus": 16.6, "young_moduli_along_x_y_z_GPa": [9.9, 9.9, 9.9], "linear_compressibilities_along_x_y_z_per_TPa": [4.27, 4.27, 4.27], "longitudinal_sound_speed_km_per_s": 2.96, "transverse_sound_speed_km_per_s": 0.7, "mean_sound_speed_km_per_s": 0.8, "debye_temperature_K": 82, "minimum_lattice_thermal_conductivity_W_per_m_K": 0.29}, "measured": ["Measured: bulk modulus 18.6 GPa (cubic cuprite-type, powder, 300 K, diamond-anvil cell synchrotron XRD).", "Measured: density 11 g/cm³ (cubic, 298 K)."], "structure": {"origin_choice": 2, "cell": {"a": 5.279}, "sites": [["Au", "4b", 0, 0, 0], ["S", "2a", 0.25, 0.25, 0.25]], "relaxed_in": "r²SCAN", "starting_structure": "a measured one from the Crystallography Open Database"}, "ground_state": {"method": "r²SCAN", "program": "dft", "energy_above_hull_meV_per_atom": 0, "magnetic_order": "none"}, "notes_on_the_results": {"notes": ["The remaining notes are on the crystal's structure and ground state.", "Its volume ends 16% larger than in the measured structure from which it began, which is beyond the usual error."]}, "run_times": {"this_property": ["r²SCAN relaxation in a fixed cell for the elastic constants, 3 runs (6 atoms, 128 k-points): from 3 s (1 step) to 11 s (3 steps) on 4 vCPUs (AMD EPYC), summing to 25 s."]}}